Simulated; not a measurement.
{"formula": "Sr2SiO4", "space_group": "P2_1/m", "property": "spin–orbit splittings at the band edges", "method": {"name": "r²SCAN with spin–orbit coupling", "program": "dft", "known_error": "In our tests on 11 semiconductors with no atom heavier than tellurium, r²SCAN's split-off energies were typically 5% under the measured ones (in Carrier and Wei, arXiv:cond-mat/0403409), while its gaps are usually too narrow, and its spin splittings have had only one test against measurement (Sakano et al., arXiv:1205.3005)."}, "notes": ["The bands, and so the gap, were made self-consistent with spin–orbit coupling, with no atom moved.", "The crystal has an inversion, which with time reversal keeps every level twofold, so no band's spins are split.", "Coordinates of k are in the reciprocal axes of the conventional cell.", "The remaining notes are on the crystal's structure and ground state.", "The gap in r²SCAN is typically 20 to 30% too narrow, by our tests."], "caution": "The crystal's structure or ground state is in some doubt; see the notes after the results.", "values": {"r²SCAN_gap_without_the_coupling_eV": 4.99, "r²SCAN_gap_with_the_coupling_eV": 4.99, "valence_top_at": "zone-boundary point k = (0.5, 0, 0)", "conduction_bottom_at": "Γ", "valence_spin_splitting_meV": 0, "valence_spin_splitting_coefficient_α_eV_Å": 0, "conduction_spin_splitting_meV": 0, "conduction_spin_splitting_coefficient_α_eV_Å": 0}, "structure": {"cell": {"a": 5.193, "b": 5.738, "c": 6.986, "beta": 105.86}, "sites": [["Sr", "2e", 0.1115, 0.25, 0.1089], ["Sr", "2e", 0.7939, 0.25, 0.502], ["Si", "2e", 0.3655, 0.25, 0.7322], ["O", "2e", 0.3041, 0.25, 0.4838], ["O", "2e", 0.687, 0.25, 0.8239], ["O", "4f", 0.2063, 0.0237, 0.784]], "relaxed_in": "r²SCAN", "starting_structure": "a calculated one from the Alexandria database"}, "ground_state": {"method": "r²SCAN", "program": "dft", "energy_above_hull_meV_per_atom": 97, "magnetic_order": "none"}, "notes_on_the_results": {"notes": ["Without the coupling, neither edge is a threefold level that lies clear of the other bands, so no split-off energy is given.", "The remaining notes are on the crystal's structure and ground state.", "The crystal lies 97 meV per atom above another structure of this formula, one from the Materials Project in space group P2_1/c."]}, "run_times": {"this_property": ["r²SCAN+SOC single point with band energies (14 atoms, 48 k-points, with a search for the band edges over many further k-points): 11 s on 16 vCPUs (AMD EPYC)."]}}